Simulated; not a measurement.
{"step": "CH3NH2* → CH2NH2* + H*", "face": "θ-CuAl₂(001)", "about": "Part of a network of reactions for the thermal atomic layer deposition of CuAl2 on itself. The slab was cut from the crystal at rev-vdW-DF2's lattice (a = 6.044, c = 4.870 Å), and is 7.1 Å thick, with its lowest 55% of atoms held and Al outermost. In rev-vdW-DF2 it had the lowest surface energy of 29 endings of 9 low-index faces that aren't polar, each in its smallest cell, at chemical potentials midway between those of the film's equilibria with its two neighbouring solids. In rev-vdW-DF2's tests of this slab with Cl, CO and an adatom, a finer k-mesh than the energies' moved an energy of adsorption by up to 0.07 eV (5.8%), a wider cell (where the site was the same) by 0.02 eV (1.8%), and more held layers by 0.10 eV (8.0%), where the percentages are of those energies' mean size. The film is taken to be this form of the crystal, though it may grow in another, or be amorphous.", "method": "Plane-wave PAW DFT in our DFT code. rev-vdW-DF2 made the structures and vibrations, from starts that learned potentials proposed, and r²SCAN+rVV10, optB88-vdW and RPBE are single points on those structures. optB88-vdW is close kin to rev-vdW-DF2, so their agreement shows little, and RPBE has no dispersion, so it binds large fragments too weakly. A star marks what is adsorbed. Each fragment is alone in its cell on a clean face, where a film that grows is crowded and rough. Energies are electronic, with no zero-point energy unless they say so. The slab is Al64Cu24, with its lowest 48 atoms held, in a cell of 1.46 nm² by 25 Å, with a dipole correction. Its k-mesh is 3×3 for structures and 3×3 for energies, which are extrapolated from a Gaussian smearing of 0.2 eV. Each energy had a search for lower electronic states. rev-vdW-DF2's also tested for a magnet, and the other methods have spin only where it found one. Wavenumbers are with the slab held still, so by the reduced mass the stretch of a bond to one of its atoms is too low, by up to about half where that atom is much the lighter. Reactants and products are each at their lowest found, and apart, from runs that aren't among those timed here. Free molecules and solids were relaxed in rev-vdW-DF2 too, in cells and meshes of their own, and each method has one cutoff for them and the slab. Atoms count as bonded within 1.22 times the sum of their covalent radii plus 0.1 Å, and hollows of different stacking aren't told apart.", "search": "The learned potential PET-MAD began 18 scans and 40 guesses with the bonds half made, and refined the lowest, which it also tried at 24 other places. Another learned potential climbed from 32 copies of the lowest tops. DFT tried 4 of the lowest paths, and a lower one may exist. Moves between sites and conformers are taken to be faster than the step. One calculator jumped between all these structures, which is the likely cause of any warning on its trajectory's energy.", "known_errors": ["Against 15 barriers of small molecules on Ru, Rh, Ir and NiAl, derived from measurements (three are those of functionals that match molecular beams, one of them RPBE), the mean absolute error was 0.41 eV (46% of the mean size) in rev-vdW-DF2, 0.50 (55%) in r²SCAN+rVV10, 0.35 (39%) in optB88-vdW and 0.16 (18%) in RPBE. On average rev-vdW-DF2 put the 7 from the gas 0.56 eV (77%) too low, the 5 splittings on the surface 0.29 eV (31%) too low and the 3 recombinations 0.28 eV (22%) too high. In rev-vdW-DF2, 29 differences between them of over 0.2 eV (0.87 on average) were 58% off, and 86% had the right sign. So rev-vdW-DF2 missed our pass mark (0.2 eV and 25%, with differences under 50% off and 85% right in sign). RPBE met it. Trends between faces are barely tested. No measured case had a halogen, a precursor or a large ligand, or was on Mo or a silicide.", "A random 162 steps were searched again on PET-MAD alone, about three times as hard and from another seed. In rev-vdW-DF2 its top was over 0.1 eV lower (about 14% of a typical barrier) in 24, and that much higher in 11. Only 10 of the lower ones were converged saddles that lead to the products, and those were at most 0.5 eV lower.", "As a test of the program alone, VASP made r²SCAN+rVV10 single points on the same structures for 1099 steps of smaller fragments without spin. Its barriers differed from our DFT code's by a mean 0.004 eV (0.6% of their mean size), and by at most 0.03."], "outcome": "The top is a saddle that was converged on DFT's forces, with a negative curvature along its mode. DFT relaxations from its two sides gave the structures before and after it. Those could stop at 0.05 eV/Å, so either may be a shelf and no true minimum.", "top_above_the_reactants_eV": {"rev-vdW-DF2": 1.56, "r²SCAN+rVV10": 1.59, "optB88-vdW": 1.62, "RPBE": 1.69, "range": "0.13 eV, 8% of their mean size (0.06 eV without RPBE)"}, "top_above_the_free_molecule_eV": {"rev-vdW-DF2": 0.44, "r²SCAN+rVV10": 0.36, "optB88-vdW": 0.48, "RPBE": 1.05, "range": "0.69 eV, 118% of their mean size (0.12 eV without RPBE)", "signs": "agree"}, "reaction_energy_eV": {"rev-vdW-DF2": 0.29, "r²SCAN+rVV10": 0.4, "optB88-vdW": 0.2, "RPBE": 0.36, "range": "0.20 eV, 64% of their mean size (0.20 eV without RPBE)", "signs": "agree"}, "rates": {"about": "By transition-state theory, at kT/h over the highest in free energy of the top and the two sides, with no tunnelling, diffusion or count of equivalent paths. Where two fragments meet, a constant is per site, and is to be multiplied by both coverages. The adsorbate's atoms vibrate harmonically on a rigid slab, with imaginary modes and those under 50 cm⁻¹ raised to that, which understates the entropy of what is loosely bound.", "°C": [200, 300, 400], "forward": {"rev-vdW-DF2_zero_point_change_to_the_top_eV": -0.2, "rev-vdW-DF2_prefactor_over_the_top_at_300_°C_per_s": "1.1e+12", "log10_rate_constant_per_s": {"rev-vdW-DF2": [-2.5, 0.1, 1.9], "r²SCAN+rVV10": [-2.8, -0.2, 1.7], "optB88-vdW": [-3.1, -0.4, 1.5], "RPBE": [-3.8, -1.0, 1.0], "range": [1.3, 1.1, 0.9], "range_without_RPBE": [0.6, 0.5, 0.4]}}, "backward": {"rev-vdW-DF2_zero_point_change_to_the_top_eV": -0.05, "rev-vdW-DF2_prefactor_over_the_top_at_300_°C_per_s": "9.3e+12", "log10_rate_constant_per_s": {"rev-vdW-DF2": [-0.1, 2.2, 3.8], "r²SCAN+rVV10": [0.7, 2.9, 4.4], "optB88-vdW": [-1.7, 0.9, 2.7], "RPBE": [-0.7, 1.7, 3.4], "range": [2.4, 2.0, 1.7], "range_without_RPBE": [2.4, 2.0, 1.7]}}, "from_the_gas": {"about": "Of an ideal gas that is trapped at every collision, and then either leaves or takes this step, on 15 sites a nm².", "collisions_per_site_and_s_at_10_Pa": [14000.0, 13000.0, 12000.0], "log10_chance_per_collision": {"rev-vdW-DF2": [-8.0, -7.3, -6.7], "r²SCAN+rVV10": [-7.2, -6.6, -6.2], "optB88-vdW": [-8.4, -7.6, -7.0], "RPBE": [-14.5, -12.6, -11.3], "range": [7.3, 6.0, 5.1], "range_without_RPBE": [1.2, 1.0, 0.8]}}}, "in_rev-vdW-DF2": {"apart": {"CH3NH2*": "N to 1 Al", "CH2NH2*": "C to 1 Al; N to 1 Al", "H*": "H to 1 Al"}, "along_the_path": {"before": {"eV_against_the_top_on_the_structures_mesh": -1.58, "parting_C1–H2_Å": 1.1, "bonded": "N to 1 Al"}, "top": {"eV_against_the_top_on_the_structures_mesh": 0.0, "parting_C1–H2_Å": 1.51, "bonded": "C to 1 Al; H to 1 Al; N to 1 Al"}, "after": {"eV_against_the_top_on_the_structures_mesh": -1.26, "parting_C1–H2_Å": 2.62, "bonded": "C to 1 Al; H to 2 Al; N to 1 Al"}}, "at_the_top": {"bonds_to_the_slab_Å": {"C1–Al(s)": [2.38], "H2–Al(s)": [1.92], "N5–Al(s)": [2.07]}, "own_bonds_Å": {"C1–H3": 1.1, "C1–H4": 1.1, "C1–N5": 1.5, "N5–H6": 1.02, "N5–H7": 1.03}, "bader_charge_e": -0.89, "bader_charges_e": {"C1": -0.09, "H2": -0.41, "H3": 0.03, "H4": 0.03, "N5": -1.19, "H6": 0.38, "H7": 0.37}, "work_function_eV": {"clean": 4.06, "with_it": 3.51}, "largest_move_of_a_slab_atom_Å": 0.28, "wavenumbers_cm-1": "1166i 113 141 177 290 390 552 565 866 913 995 1031 1101 1178 1253 1404 1549 2901 3012 3306 3400", "structure_Å": "C1 0.00 0.00 2.22; H2 0.17 -1.08 1.18; H3 0.23 1.06 2.40; H4 0.41 -0.59 3.05; N5 -1.48 -0.14 2.11; H6 -1.83 -0.91 2.70; H7 -1.97 0.71 2.39; Al(s) 1.16 0.39 0.19; Al(s) 0.07 -2.51 -0.09; Al(s) -1.84 -0.54 0.11"}}, "notes": ["No barrier was sought between the gas and its adsorbed state."], "run_times": ["a search for a fragment's poses with the learned potential PET-MAD (95 atoms): 267 s on 16 vCPUs (AMD EPYC).", "a search for a step's saddles with the learned potential PET-MAD (95 atoms): 1,308 s on 16 vCPUs (AMD EPYC).", "rev-vdW-DF2 search for a saddle and its ends in our DFT code, with the learned potential PET-MAD choosing the steps, 2 runs (95 atoms): 790 to 1,500 s each on 16 vCPUs (AMD EPYC).", "rev-vdW-DF2 relaxation of a slab in our DFT code (88 atoms): 45 s on 16 vCPUs (AMD EPYC).", "rev-vdW-DF2 single point on a slab in our DFT code, with a search for lower electronic states, 3 runs (88 to 95 atoms): 29 to 270 s each on 16 vCPUs (AMD EPYC).", "r²SCAN+rVV10 single point on a slab in our DFT code, with a search for lower electronic states, 2 runs (88 to 95 atoms): 112 to 196 s each on 16 vCPUs (AMD EPYC).", "optB88-vdW single point on a slab in our DFT code, with a search for lower electronic states, 2 runs (88 to 95 atoms): 32 to 54 s each on 16 vCPUs (AMD EPYC).", "RPBE single point on a slab in our DFT code, with a search for lower electronic states, 2 runs (88 to 95 atoms): 34 to 46 s each on 16 vCPUs (AMD EPYC).", "searches for saddles and their ends with a learned potential, and not DFT (95 atoms): 12 s on one shared H100.", "rev-vdW-DF2 force constants of an adsorbate by finite differences in our DFT code, 2 runs (95 atoms): 555 to 785 s each on 16 vCPUs (AMD EPYC)."]}